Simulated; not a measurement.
{"formula": "BaSiF6", "space_group": "Fm-3m", "property": "refractive index and optical absorption", "method": {"name": "r²SCAN by independent particles, moved to HSE06's gap, without excitons, local fields, phonons or spin–orbit coupling", "program": "dft", "known_error": "In our tests on 54 crystals with direct gaps over 1.2 eV, it missed the refractive index measured below the gap by 3% on average, while Abbe numbers were about a quarter too high, and absorption near the edge was often only half the measured."}, "notes": ["The onsets rest on HSE06's gap, which is too narrow in such halides, and leave out excitons, which lower a real edge and so take back part of that error. In our tests on five, that gap lay from 1.5 eV under the measured edge of absorption to 0.3 above it.", "The remaining notes are on the crystal's structure and ground state.", "The gap of a halide in r²SCAN is typically 25 to 35% too narrow, by our tests."], "values": {"refractive_index_at_long_wavelengths": 1.32, "electronic_permittivity": 1.75, "refractive_index_at_589_nm": 1.33, "abbe_number": 120, "onset_of_direct_absorption_at_1_per_μm_eV": 9.93, "onset_above_band_gap_eV": 0.88, "onset_of_direct_absorption_at_10_per_μm_eV": 10.43, "direct_absorption_at_589_nm_per_μm": 0, "efficiency_of_an_ideal_solar_cell_0.5_μm_thick_by_direct_absorption_percent": 0.0}, "structure": {"cell": {"a": 8.567}, "sites": [["Ba", "4a", 0, 0, 0], ["Si", "4b", 0.5, 0.5, 0.5], ["F", "24e", 0.3023, 0, 0]], "relaxed_in": "r²SCAN", "starting_structure": "a calculated one from the Alexandria database"}, "ground_state": {"method": "r²SCAN", "program": "dft", "energy_above_hull_meV_per_atom": 85, "magnetic_order": "none"}, "notes_on_the_results": {"notes": ["Every transition is moved up by 1.28 eV, which makes the least direct gap 9.05 eV, as in HSE06. That is also its band gap.", "The transition across r²SCAN's least direct gap, at Γ, is forbidden or nearly so: its Kane energy 2|p|²/m is under 0.01 eV. The first transition at that point whose mean Kane energy is 1 eV or more lies 0.88 eV higher.", "Direct absorption that is under 1 per μm, but can still matter in a thick piece, begins at the least direct gap of 9.05 eV.", "Up to 16 eV, the mean ε₂, smoothed by 0.1 eV, has peaks of 1.1 at 11.4 eV, 1.2 at 12.2 eV, 0.87 at 13.1 eV and 1.5 at 14.9 eV.", "The remaining notes are on the crystal's structure and ground state.", "The crystal lies 85 meV per atom above another structure of this formula, a measured one (COD 1530106) in space group R-3m."]}, "run_times": {"this_property": ["HSE06 single point with band energies (8 atoms, 3×3×3 k-mesh, bands at 3 k-points): 6 s on 16 vCPUs (AMD EPYC).", "r²SCAN single point with independent-particle optics (8 atoms, 5×5×5 k-mesh, 72 bands, k·p interpolation between the k-points): 20 s on 4 vCPUs (AMD EPYC).", "r²SCAN single point with independent-particle optics (8 atoms, 5×5×5 k-mesh, 1 k-point for the optics, 30 empty bands): 6 s on 4 vCPUs (AMD EPYC).", "Together these used 3.3 vCPU-minutes."]}}